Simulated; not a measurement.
{"series": "Capture at the levels of As_C–O_C in diamond", "what_changes": "the charge", "about": "These values are gathered from the members' own records, and the series may have further members that aren't given here. A pair of members is compared in the methods that have both. The methods disagree on it if two put it in opposite orders, each by more than any stated margin, and it's otherwise too close to tell if one is within that margin. Signs are counted likewise. A percentage is null where the mean size is within the margin. Agreement between methods doesn't show that they're right.", "quantities": [{"quantity": "the level above the valence band, in eV", "methods_and_checks": ["DFT, in supercells of 120 to 224 sites, with the screened hybrid HSE06, r²SCAN with 1/ε∞ of exact exchange (DD-r²SCAN), the middle-range hybrid HISS and plain r²SCAN. Each has its own band edges and its own curves, along the line between the two charges' minima. A small v is a vacancy. HSE06's levels passed their lab check, missing 55 measured ones, mostly in Si, Ge and GaN, by 0.13 eV on average (10% of the gap), while HISS's and r²SCAN's failed it. HSE06's differences within a host missed by 0.14 eV, nearly their own mean size, its only three in oxides were about 0.4 eV too shallow, and no gate oxide or silicon nitride was checked."], "members": [{"member": "(+2/+1)", "note": "Its own record has further notes.", "HSE06": 0.43, "DD-r²SCAN": 0.68, "HISS": 0.9, "r²SCAN": 0.05}, {"member": "(0/-1)", "note": "0 is never the stable charge if another defect of the same atoms counts at -1. Its own record has further notes. At the charge 0 the O has left its site for the middle of a C–C bond, and the other guest has moved towards the emptied site, so the pair's name fits poorly. At the charge -1 the O has left its site for the middle of a C–C bond, and the other guest has moved towards the emptied site, so the pair's name fits poorly.", "HSE06": 1.86, "DD-r²SCAN": 2.0, "HISS": 2.16, "r²SCAN": 1.46}], "agreement": {"margin": 0.03, "all methods": {"on_each_member's_sign": {"agree": 2, "disagree": 0}, "on_each_pair's_order": {"agree": 1, "disagree": 0}}, "DD-r²SCAN against HSE06": {"on_each_member's_sign": {"agree": 2, "disagree": 0}, "on_each_pair's_order": {"agree": 1, "disagree": 0}, "mean_difference": 0.195, "mean_absolute_difference_as_percent_of_the_mean_size": 17.0, "mean_absolute_difference_in_changes_between_members_as_percent_of_their_mean_size": 7.7}, "HISS against HSE06": {"on_each_member's_sign": {"agree": 2, "disagree": 0}, "on_each_pair's_order": {"agree": 1, "disagree": 0}, "mean_difference": 0.385, "mean_absolute_difference_as_percent_of_the_mean_size": 33.6, "mean_absolute_difference_in_changes_between_members_as_percent_of_their_mean_size": 11.9}, "r²SCAN against HSE06": {"on_each_member's_sign": {"agree": 2, "disagree": 0}, "on_each_pair's_order": {"agree": 1, "disagree": 0}, "mean_difference": -0.39, "mean_absolute_difference_as_percent_of_the_mean_size": 34.1, "mean_absolute_difference_in_changes_between_members_as_percent_of_their_mean_size": 1.4}}}, {"quantity": "the mean of the two charges' relaxation energies, in eV", "methods_and_checks": ["DFT, in supercells of 120 to 224 sites, with the screened hybrid HSE06, r²SCAN with 1/ε∞ of exact exchange (DD-r²SCAN), the middle-range hybrid HISS and plain r²SCAN. Each has its own band edges and its own curves, along the line between the two charges' minima. A small v is a vacancy. These missed their lab check: 20 in HSE06, mostly in GaN, were too large by 0.17 eV on average (53% of their mean), as an offset and not a factor, though changes within a host were good to 28%."], "members": [{"member": "(+2/+1)", "note": "Its own record has further notes. HSE06's, DD-r²SCAN's and r²SCAN's rest on an extended curve.", "HSE06": 1.25, "DD-r²SCAN": 1.31, "HISS": 1.47, "r²SCAN": 1.1}, {"member": "(0/-1)", "note": "0 is never the stable charge if another defect of the same atoms counts at -1. Its own record has further notes. At the charge 0 the O has left its site for the middle of a C–C bond, and the other guest has moved towards the emptied site, so the pair's name fits poorly. At the charge -1 the O has left its site for the middle of a C–C bond, and the other guest has moved towards the emptied site, so the pair's name fits poorly.", "HSE06": 0.31, "DD-r²SCAN": 0.34, "HISS": 0.4, "r²SCAN": 0.27}], "agreement": {"margin": 0.03, "all methods": {"on_each_member's_sign": {"agree": 2, "disagree": 0}, "on_each_pair's_order": {"agree": 1, "disagree": 0}}, "DD-r²SCAN against HSE06": {"on_each_member's_sign": {"agree": 2, "disagree": 0}, "on_each_pair's_order": {"agree": 1, "disagree": 0}, "mean_difference": 0.045, "mean_absolute_difference_as_percent_of_the_mean_size": 5.8, "mean_absolute_difference_in_changes_between_members_as_percent_of_their_mean_size": 3.2}, "HISS against HSE06": {"on_each_member's_sign": {"agree": 2, "disagree": 0}, "on_each_pair's_order": {"agree": 1, "disagree": 0}, "mean_difference": 0.155, "mean_absolute_difference_as_percent_of_the_mean_size": 19.9, "mean_absolute_difference_in_changes_between_members_as_percent_of_their_mean_size": 13.8}, "r²SCAN against HSE06": {"on_each_member's_sign": {"agree": 2, "disagree": 0}, "on_each_pair's_order": {"agree": 1, "disagree": 0}, "mean_difference": -0.095, "mean_absolute_difference_as_percent_of_the_mean_size": 12.2, "mean_absolute_difference_in_changes_between_members_as_percent_of_their_mean_size": 11.7}}}]}